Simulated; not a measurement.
{"material": "amorphous Al₇₀Nb₂₄La₆ oxide", "nominal_atomic_percent": {"Al": 25.55, "La": 2.19, "Nb": 8.76, "O": 63.5}, "how_its_cells_were_made": "The learned potential PET-MAD-S 1.6 cooled 6 melts of about 100 atoms (starting temperature 3500 to 4000 K) at 77 to 88 K/ps, with its pressure corrected to DFT's, to 45% of their starting temperature, and then to 300 K in a few ps. VASP, in r²SCAN+rVV10 without spin, then relaxed each glass's atoms and volume at 0 K. Springs kept the hot anions from pairing. So fast a quench leaves more disorder than a real glass has, and the composition may really crystallise or unmix.", "cell": "Number 5 of 6. One cell's values scatter about the glass's.", "atoms_in_the_cell": {"Al": 25, "La": 2, "Nb": 9, "O": 63}, "structure": {"method": "A learned potential's quench, last relaxed in r²SCAN+rVV10 by our DFT code.", "cubic_cell_side_angstrom": 10.376, "positions_angstrom": {"Al": [[8.24, 2.4, 4.19], [3.01, 5.89, 8.06], [2.48, 2.93, 7.22], [2.34, 9.88, 0.22], [0.85, 7.97, 9.5], [3.24, 3.44, 3.63], [9.06, 2.45, 1.22], [8.06, 10.02, 1.26], [7.13, 2.57, 6.82], [0.65, 2.98, 4.86], [4.87, 1.47, 8.55], [8.36, 7.52, 2.88], [2.4, 6.17, 4.88], [10.05, 1.07, 6.62], [8.19, 7.42, 10.19], [2.57, 9.43, 4.04], [0.06, 8.46, 6.31], [3.39, 3.63, 10.31], [1.23, 7.51, 2.34], [1.32, 1.21, 2.39], [2.38, 10.1, 7.47], [7.68, 4.92, 1.93], [9.38, 6.24, 7.8], [9.62, 10.37, 3.67], [4.39, 5.29, 2.04]], "La": [[5.78, 2.23, 1.64], [6.07, 5.53, 5.04]], "Nb": [[5.93, 5.66, 9.32], [4.4, 1.41, 5.42], [7.96, 0.33, 8.71], [0.64, 5.23, 0.26], [8.51, 3.86, 9.08], [9.8, 5.69, 4.68], [4.83, 8.81, 1.65], [7.3, 9.42, 5.42], [5.44, 8.47, 7.95]], "O": [[6.38, 7.62, 9.61], [0.73, 6.98, 5.62], [6.9, 3.14, 5.14], [8.1, 5.73, 3.62], [1.68, 5.95, 1.65], [4.47, 5.11, 0.14], [6.37, 9.81, 1.68], [7.69, 6.77, 1.4], [1.22, 4.79, 4.7], [10.19, 4.92, 8.67], [4.55, 2.33, 10.0], [1.73, 2.51, 3.5], [3.15, 1.32, 7.79], [1.44, 8.56, 0.95], [3.7, 5.19, 3.84], [9.43, 4.55, 1.19], [7.52, 9.14, 7.45], [1.08, 10.09, 3.41], [3.24, 6.09, 6.36], [10.12, 7.83, 7.93], [7.86, 1.21, 0.54], [1.83, 6.49, 9.23], [3.06, 0.09, 5.39], [2.35, 7.68, 3.79], [4.49, 6.78, 8.52], [9.29, 9.19, 5.17], [3.85, 9.74, 2.89], [7.92, 3.03, 2.48], [6.02, 4.76, 7.78], [7.12, 8.11, 4.07], [9.95, 7.06, 0.01], [8.09, 1.01, 6.59], [8.01, 6.02, 8.95], [3.25, 3.06, 5.6], [5.72, 0.04, 5.35], [7.18, 2.16, 8.68], [2.26, 1.01, 1.0], [8.71, 6.15, 6.16], [0.88, 10.0, 6.54], [9.94, 1.46, 4.83], [9.46, 3.78, 4.51], [0.85, 2.53, 6.64], [3.64, 3.62, 1.84], [5.99, 4.71, 2.56], [7.84, 0.58, 3.92], [8.34, 9.22, 10.07], [4.0, 9.29, 0.08], [9.71, 0.63, 8.36], [4.55, 2.1, 3.71], [9.96, 1.31, 2.18], [9.01, 9.15, 2.41], [10.1, 7.01, 3.19], [4.67, 7.04, 2.03], [3.06, 4.1, 8.39], [5.79, 10.34, 8.7], [9.6, 2.69, 9.92], [5.96, 7.77, 6.29], [7.05, 4.25, 0.11], [1.68, 9.51, 9.01], [1.65, 3.73, 0.1], [8.49, 3.67, 7.24], [5.38, 2.11, 6.98], [3.79, 9.05, 7.42]]}}, "density": {"method": "The volume that VASP's r²SCAN+rVV10 gave after the learned potential's quench.", "known_error": "It was 4% from the measured density (root mean square) in 45 oxide glasses and dense films.", "g_per_cm3": 4.16}, "thermal_conductivity": {"method": "Calculated by the harmonic theory of Allen and Feldman, in r²SCAN+rVV10 without spin, by our plane-wave PAW DFT code. That relaxed the cell's atoms again at its volume, to 0.003 eV/Å, and found its force constants by perturbation theory, at 500 eV and Γ. They were interpolated to 4×4×4 wavevectors, with the long-ranged forces of the Born charges. A mode's diffusivity sums its couplings to the others by the heat flux, and we gave that sum's delta function a Gaussian's standard deviation of 1.4 meV, which is four spacings of the lower half of the modes. The modes have Bose–Einstein statistics, and the structure is frozen at every temperature. Anharmonicity, the long free paths of sound waves, any electrons' heat and a film's interfaces are left out.", "known_error": "It usually reads low, and it failed its check on films. For about 55 bulk oxide glasses at room temperature, it gave a median 0.8 of the measured value, and 0.65 to 1.1 for eight in ten. About a quarter of those were measured as diffusivities, which we multiplied by our own heat capacities. For 19 oxide and nitride films the median was 0.8 too, but that range was 0.5 to 1.6, and it predicted the changes between one laboratory's films no better than assuming none. In–Zn and In–Ga–Zn oxides read 0.45 to 0.75, and no oxide of Hf or Zr could be checked. Other temperatures are nearly unchecked, and the cold values can be much lower still, as Si₃N₄'s was at 100 K.", "at_300_k_w_per_m_k": 1.1, "along_x_y_and_z_at_300_k_w_per_m_k": [1.08, 1.14, 1.09], "by_temperature_w_per_m_k": {"100 K": 0.455, "150 K": 0.693, "200 K": 0.874, "250 K": 1.01, "300 K": 1.1, "400 K": 1.23, "500 K": 1.3, "600 K": 1.35}}, "dielectric_response": {"method": "Perturbation theory in r²SCAN+rVV10 by our DFT code, on a shifted 2×2×2 mesh, with the ions' part from the harmonic modes at Γ. One soft mode can dominate that part in a cell.", "known_error": "These weren't themselves checked against measurements. In 356 oxide cells both constants were a median 2% above those of a method in VASP, whose static constant erred by about 25% against measured oxides. That one was 1.6 to 1.8 times too high for five of nine films with much La or Zr, and only 0.4 to 0.6 of the four highest measured constants, those of Nb₂O₅, SrTa₂O₆, LaLuO₃ and a bismuth borate.", "electronic_dielectric_constant": 3.62, "static_dielectric_constant": 14.9, "mean_born_charges_e": {"Al": 2.99, "La": 4.29, "Nb": 5.03, "O": -2.04}}, "run_times": ["r²SCAN+rVV10 relaxation, perturbation theory with a field and Allen–Feldman sums in our DFT code (99 atoms): 290 s on 16 vCPUs (AMD EPYC)."]}